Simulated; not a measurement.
{"formula": "Ti3Ir4In", "space_group": "P4/mmm", "property": "Mössbauer parameters", "of": {"nucleus": "193Ir"}, "method": {"name": "r²SCAN", "program": "dft", "known_error": "These runs use's own PAW data, which differ from the ground state's."}, "notes": ["Spin–orbit coupling is left out, which can move the gradients at and beside Ir and In. In our tests it moved some heavy elements' by next to nothing, and Bi's in Bi₂Se₃ by over half.", "Where the asymmetry is near 1, the signs and Vzz's axis say little."], "values": {"sites": {"Ir": {"isomer_shift_mm_per_s": 0.72, "quadrupole_splitting_mm_per_s": 1.52, "Vzz_1e21_V_per_m2": 8.67, "asymmetry": 0.93, "Vzz_axis": "along c"}}}, "structure": {"cell": {"a": 4.147, "c": 7.123}, "sites": [["Ti", "1a", 0, 0, 0], ["Ti", "1b", 0, 0, 0.5], ["Ti", "1c", 0.5, 0.5, 0], ["Ir", "4i", 0, 0.5, 0.2402], ["In", "1d", 0.5, 0.5, 0.5]], "relaxed_in": "r²SCAN", "starting_structure": "a calculated one from the Alexandria database"}, "ground_state": {"method": "r²SCAN", "program": "dft", "energy_above_hull_meV_per_atom": 38, "magnetic_order": "none"}, "notes_on_the_results": {"notes": ["The parameters are for atoms at rest. Velocities are for the γ ray of 73 keV. The splitting has the sign of eQVzz, for the ground level's tabulated quadrupole moment Q of +751 mb (Stone, IAEA, INDC(NDS)-0833, 2021).", "By Löwdin's projections in the DFT code, Ir's d orbitals hold 8.04 electrons, and dxy + dx²−y² − (dxz + dyz)/2 − dz² is −0.10, with z along the axis of Vzz. These counts move charge from anions to cations, so they compare only between sites with like neighbours, and to about 0.03 electron. A positive imbalance makes Vzz more positive, but uneven p orbitals, which aren't counted, often outweigh it.", "The isomer shift is against Ir metal, from the density at the nucleus by a straight line that is fitted to the measured shifts of 7 sites. So few sites make the known error itself unsure, and five of them are complex ions, which we calculated in salts of our own choice."]}, "run_times": {"this_property": ["r²SCAN single point with electric field gradients (8 atoms, 3,136 k-points): 74 s on 4 vCPUs (Intel Xeon).", "r²SCAN single point with electric field gradients on a coarser k-mesh as a check (8 atoms, 1,452 k-points): 20 s on 4 vCPUs (Intel Xeon).", "r²SCAN single point (8 atoms, 720 k-points): 22 s on 4 vCPUs (AMD EPYC).", "Together these used 7.7 vCPU-minutes."]}}